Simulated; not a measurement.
{"step": "AlH3Cl* → AlH2Cl* + H*", "face": "Cu(111)", "about": "Part of a network of reactions for the thermal atomic layer deposition of Cu on itself. The slab was cut from the crystal at rev-vdW-DF2's lattice (a = 3.608 Å), and is 6.2 Å thick, with its lowest 50% of atoms held. In rev-vdW-DF2's tests of this slab with Cl, CO and an adatom, a finer k-mesh than the energies' moved an energy of adsorption by up to 0.02 eV (1.4%), a wider cell (where the site was the same) by 0.03 eV (2.2%), and more held layers by 0.04 eV (3.0%), where the percentages are of those energies' mean size.", "method": "Plane-wave PAW DFT in our DFT code. rev-vdW-DF2 made the structures and vibrations, from starts that learned potentials proposed, and r²SCAN+rVV10, optB88-vdW and RPBE are single points on those structures. optB88-vdW is close kin to rev-vdW-DF2, so their agreement shows little, and RPBE has no dispersion, so it binds large fragments too weakly. A star marks what is adsorbed. Each fragment is alone in its cell on a clean face, where a film that grows is crowded and rough. Energies are electronic, with no zero-point energy unless they say so. The slab is Cu64, with its lowest 32 atoms held, in a cell of 0.90 nm² by 22.5 Å, with a dipole correction. Its k-mesh is 2×2 shifted for structures and 4×4 shifted for energies, which are extrapolated from a Gaussian smearing of 0.2 eV. Each energy had a search for lower electronic states. rev-vdW-DF2's also tested for a magnet, and the other methods have spin only where it found one. Wavenumbers are with the slab held still, so by the reduced mass the stretch of a bond to one of its atoms is too low, by up to about half where that atom is much the lighter. Reactants and products are each at their lowest found, and apart, from runs that aren't among those timed here. Atoms count as bonded within 1.22 times the sum of their covalent radii plus 0.1 Å, and hollows of different stacking aren't told apart.", "search": "The learned potential PET-MAD began 18 scans and 40 guesses with the bonds half made, and refined the lowest, which it also tried at 24 other places. Another learned potential climbed from 32 copies of the lowest tops. DFT tried 4 of the lowest paths, and a lower one may exist. Moves between sites and conformers are taken to be faster than the step. One calculator jumped between all these structures, which is the likely cause of any warning on its trajectory's energy.", "known_errors": ["Against 15 barriers of small molecules on Ru, Rh, Ir and NiAl, derived from measurements (three are those of functionals that match molecular beams, one of them RPBE), the mean absolute error was 0.41 eV (46% of the mean size) in rev-vdW-DF2, 0.50 (55%) in r²SCAN+rVV10, 0.35 (39%) in optB88-vdW and 0.16 (18%) in RPBE. On average rev-vdW-DF2 put the 7 from the gas 0.56 eV (77%) too low, the 5 splittings on the surface 0.29 eV (31%) too low and the 3 recombinations 0.28 eV (22%) too high. In rev-vdW-DF2, 29 differences between them of over 0.2 eV (0.87 on average) were 58% off, and 86% had the right sign. So rev-vdW-DF2 missed our pass mark (0.2 eV and 25%, with differences under 50% off and 85% right in sign). RPBE met it. Trends between faces are barely tested. No measured case had a halogen, a precursor or a large ligand, or was on Mo or a silicide.", "In all 26 whole reactions that were checked against tabulated enthalpies (of metal halides, carbonyls and RuO₄), all four methods put the way from the gaseous precursor to the film too far uphill, by a mean 1.6 to 1.9 eV a molecule (47% to 57% of the mean size). Their spread doesn't show this error, and how it's shared among the steps is unknown.", "A random 162 steps were searched again on PET-MAD alone, about three times as hard and from another seed. In rev-vdW-DF2 its top was over 0.1 eV lower (about 14% of a typical barrier) in 24, and that much higher in 11. Only 10 of the lower ones were converged saddles that lead to the products, and those were at most 0.5 eV lower.", "As a test of the program alone, VASP made r²SCAN+rVV10 single points on the same structures for 1099 steps of smaller fragments without spin. Its barriers differed from our DFT code's by a mean 0.004 eV (0.6% of their mean size), and by at most 0.03."], "outcome": "The top is a saddle that was converged on DFT's forces, with a negative curvature along its mode. DFT relaxations from its two sides gave the structures before and after it. Those could stop at 0.05 eV/Å, so either may be a shelf and no true minimum.", "top_above_the_reactants_eV": {"rev-vdW-DF2": 0.09, "r²SCAN+rVV10": 0.07, "optB88-vdW": 0.12, "RPBE": 0.1, "range": "0.05 eV, of values near zero (0.05 eV without RPBE)"}, "reaction_energy_eV": {"rev-vdW-DF2": -0.07, "r²SCAN+rVV10": -0.11, "optB88-vdW": -0.04, "RPBE": -0.07, "range": "0.07 eV, of values near zero (0.07 eV without RPBE)", "signs": "agree"}, "rates": {"about": "By transition-state theory, at kT/h over the highest in free energy of the top and the two sides, with no tunnelling, diffusion or count of equivalent paths. Where two fragments meet, a constant is per site, and is to be multiplied by both coverages. The adsorbate's atoms vibrate harmonically on a rigid slab, with imaginary modes and those under 50 cm⁻¹ raised to that, which understates the entropy of what is loosely bound.", "°C": [200, 300, 400], "forward": {"rev-vdW-DF2_zero_point_change_to_the_top_eV": -0.06, "rev-vdW-DF2_prefactor_over_the_top_at_300_°C_per_s": "4.4e+12", "log10_rate_constant_per_s": {"rev-vdW-DF2": [12.3, 12.4, 12.5], "r²SCAN+rVV10": [12.5, 12.6, 12.6], "optB88-vdW": [11.9, 12.1, 12.2], "RPBE": [12.1, 12.2, 12.3], "range": [0.6, 0.5, 0.4], "range_without_RPBE": [0.6, 0.5, 0.4]}}, "backward": {"rev-vdW-DF2_zero_point_change_to_the_top_eV": -0.03, "rev-vdW-DF2_prefactor_over_the_top_at_300_°C_per_s": "6.3e+12", "log10_rate_constant_per_s": {"rev-vdW-DF2": [11.3, 11.6, 11.9], "r²SCAN+rVV10": [11.1, 11.5, 11.7], "optB88-vdW": [11.4, 11.7, 11.9], "RPBE": [11.2, 11.6, 11.8], "range": [0.3, 0.2, 0.2], "range_without_RPBE": [0.3, 0.2, 0.2]}}}, "in_rev-vdW-DF2": {"apart": {"AlH3Cl*": "Al to 3 Cu; H to 1 Cu (×3)", "AlH2Cl*": "Al to 3 Cu; H to 1 Cu (×2)", "H*": "H to 3 Cu"}, "along_the_path": {"before": {"eV_against_the_top_on_the_structures_mesh": -0.09, "parting_Al1–H4_Å": 1.75, "bonded": "Al to 3 Cu; H to 1 Cu (×3)"}, "top": {"eV_against_the_top_on_the_structures_mesh": 0.0, "parting_Al1–H4_Å": 1.95, "bonded": "Al to 3 Cu; H to 1 Cu (×3)"}, "after": {"eV_against_the_top_on_the_structures_mesh": -0.11, "parting_Al1–H4_Å": 2.81, "bonded": "Al to 3 Cu; H to 1 Cu (×2); H to 3 Cu"}}, "at_the_top": {"bonds_to_the_slab_Å": {"Al1–Cu(s)": [2.47, 2.5, 2.52], "H3–Cu(s)": [1.64], "H4–Cu(s)": [1.61], "H5–Cu(s)": [1.62]}, "own_bonds_Å": {"Al1–Cl2": 2.11, "Al1–H3": 1.74, "Al1–H4": 1.95, "Al1–H5": 1.77}, "bader_charge_e": -0.1, "bader_charges_e": {"Al1": 2.2, "Cl2": -0.79, "H3": -0.55, "H4": -0.42, "H5": -0.53}, "work_function_eV": {"clean": 5.02, "with_it": 5.44}, "d_band_centre_of_the_bonded_atoms_when_clean_eV": -2.44, "largest_move_of_a_slab_atom_Å": 0.14, "wavenumbers_cm-1": "181i 44 69 175 180 194 324 470 529 588 1106 1210 1317 1387 1407", "structure_Å": "Al1 0.00 0.00 1.99; Cl2 0.40 -0.30 4.04; H3 -0.27 1.69 1.68; H4 1.82 -0.12 1.30; H5 -1.54 -0.82 1.69; Cu(s) -1.44 -0.81 0.08; Cu(s) 1.20 -0.80 -0.02; Cu(s) -0.19 1.56 0.04"}}, "run_times": ["a search for a fragment's poses with the learned potential PET-MAD (69 atoms): 235 s on 16 vCPUs (Intel Xeon).", "a search for a step's saddles with the learned potential PET-MAD (69 atoms): 606 s on 16 vCPUs (Intel Xeon).", "rev-vdW-DF2 search for a saddle and its ends in our DFT code, with the learned potential PET-MAD choosing the steps, 2 runs (69 atoms): 288 to 552 s each on 16 vCPUs (AMD EPYC).", "rev-vdW-DF2 relaxation of a slab in our DFT code (64 atoms): 33 s on 16 vCPUs (AMD EPYC).", "rev-vdW-DF2 single point on a slab in our DFT code, with a search for lower electronic states, 3 runs (64 to 69 atoms): 61 to 491 s each on 16 vCPUs (AMD EPYC, Intel Xeon).", "r²SCAN+rVV10 single point on a slab in our DFT code, with a search for lower electronic states, 2 runs (64 to 69 atoms): 156 to 283 s each on 16 vCPUs (AMD EPYC, Intel Xeon).", "optB88-vdW single point on a slab in our DFT code, with a search for lower electronic states, 2 runs (64 to 69 atoms): 51 to 64 s each on 16 vCPUs (AMD EPYC).", "RPBE single point on a slab in our DFT code, with a search for lower electronic states, 2 runs (64 to 69 atoms): 42 to 67 s each on 16 vCPUs (AMD EPYC).", "searches for saddles and their ends with a learned potential, and not DFT (69 atoms): 18 s on one shared H100.", "rev-vdW-DF2 force constants of an adsorbate by finite differences in our DFT code (69 atoms): 422 s on 16 vCPUs (Intel Xeon)."]}